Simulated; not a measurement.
{"formula": "P4S4", "space_group": "C2/c", "property": "band gap under pressure", "method": {"name": "r²SCAN+rVV10, from cells of slightly less and more volume with the shape and atoms relaxed, at 0 K", "program": "dft", "known_error": "In our tests of r²SCAN on nine mostly stiff crystals without moments, the gap's dE/d ln V was on average 1.0 eV from the measured one and its dE/dP 7 meV per GPa, though a soft crystal's error per GPa can be many times that."}, "notes": ["Its molecules, chains or layers are only weakly bound to one another, so the modulus, and any slope per GPa, is rough.", "The remaining notes are on the crystal's structure and ground state.", "A real form can lie above another if it is made at high pressure or temperature. DFT can also misrank two forms, as r²SCAN puts rutile above anatase, and hcp Co above bcc.", "In a crystal of molecules, the gap in r²SCAN+rVV10 was typically 35 to 45% narrower than by G₀W₀ in our tests."], "structure": {"cell": {"a": 9.699, "b": 9.074, "c": 8.647, "beta": 102.92}, "sites": [["P", "8f", 0.001, 0.2011, 0.4363], ["P", "8f", 0.1523, 0.3864, 0.3727], ["S", "4e", 0, 0.05, 0.25], ["S", "4e", 0, 0.5381, 0.25], ["S", "8f", 0.1986, 0.2943, 0.166]], "relaxed_in": "r²SCAN+rVV10", "starting_structure": "a measured one from the Crystallography Open Database"}, "values": {"gap_slope_with_pressure_meV_per_GPa": -226, "gap_slope_with_log_volume_eV": 2.86, "least_direct_gap_slope_with_log_volume_eV": 2.55, "hydrostatic_bulk_modulus_GPa": 12.7}, "ground_state": {"method": "r²SCAN+rVV10", "program": "dft", "energy_above_hull_meV_per_atom": 24, "band_gap_eV": 2.17, "magnetic_order": "none"}, "notes_on_the_results": {"notes": ["With 2% less and more volume (steps of 0.02 in ln V), and the shape and atoms relaxed, the pressure changes by +0.27 and −0.23 GPa, which is a bulk modulus of 12.7 GPa. Each 1% of volume changes a by 0.34%, b by 0.34% and c by 0.31%, and the angles too.", "The r²SCAN+rVV10 gap changes by −58 meV when squeezed and by +56 meV when stretched, so dE/d ln V is 2.86 eV and dE/dP is −225.8 meV per GPa.", "The least direct gap changes by −52 meV when squeezed and by +50 meV when stretched, so its dE/d ln V is 2.55 eV and its dE/dP is −201.0 meV per GPa.", "The remaining notes are on the crystal's structure and ground state.", "The crystal lies 24 meV per atom above another structure of this formula, one built by analogy with a form of PSe, in space group P2_1/c, whose strongest bonds, judged by their lengths, form chains."]}, "run_times": {"this_property": ["r²SCAN+rVV10 relaxation in a fixed cell, 9 runs (16 atoms, 147 k-points): from 11 s (6 steps) to 26 s (5 steps) on 16 vCPUs, summing to 2.8 min.", "r²SCAN+rVV10 single point with band energies, 3 runs (16 atoms, 30 k-points, bands at 37 k-points): 3 to 4 s each on 16 vCPUs (AMD EPYC), summing to 10 s.", "Together these used 47 vCPU-minutes."]}}